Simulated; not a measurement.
{"formula": "Ti2Ni9Ga", "space_group": "P4/mmm", "property": "magnetic ground state among collinear orders", "method": {"name": "r²SCAN", "program": "dft", "known_error": "On metals of V to Ni other than oxides and halides in our tests, it told rightly whether a magnet has a net moment or is an antiferromagnet in 82 of 96, made strong magnets' net moments 14% too large on average, and gave moments to 13 of 22 that have no magnetic order. Its competing phases and elements may have used any of our builds. Put on one zero, their energies agreed within 0.13 meV per atom in nine of ten, but about one magnetic run in fifty ended in another state."}, "notes": ["The moments are spins alone, and a site's is that within a sphere whose radius is about 0.4 of its atom's shortest bond.", "A label such as Ni1 counts that element's sites, in the structure's order.", "Moments that are too large can reverse the polarisation's sign, as they do in iron.", "In our tests r²SCAN made most magnetic metals' net moments too large, a few by over half. A weak moment can be several times too large, and even a large one may not be real."], "caution": "Some of these results are doubtful; see the notes after them.", "values": {"magnetic_order": "ferromagnetic", "kind_of_order_is_decided_in_this_method": false, "net_moment_μB_per_formula_unit": 0.54, "magnetisation_T": 0.046, "site_moments_μB": {"Ti": -0.05, "Ni1": 0.18, "Ni3": 0.05, "Ni4": 0.11}, "spin_polarisation_at_fermi_level_percent": -70, "list_of_orders": [{"order": "parallel spins", "energy_meV_per_magnetic_atom": 0}, {"order": "spins opposed in all of the Ni1–Ni1 pairs at 10.63 Å", "energy_meV_per_magnetic_atom": 0.5}, {"order": "no moments", "energy_meV_per_magnetic_atom": 2.2}]}, "structure": {"cell": {"a": 3.565, "c": 10.634}, "sites": [["Ti", "2g", 0, 0, 0.33], ["Ni", "1c", 0.5, 0.5, 0], ["Ni", "2e", 0, 0.5, 0.5], ["Ni", "2h", 0.5, 0.5, 0.332], ["Ni", "4i", 0, 0.5, 0.1649], ["Ga", "1a", 0, 0, 0]], "relaxed_in": "r²SCAN", "starting_structure": "a calculated one from the Alexandria database"}, "ground_state": {"method": "r²SCAN", "program": "dft", "energy_above_hull_meV_per_atom": 1}, "notes_on_the_results": {"notes": ["By their coarse meshes of k-points, the list's energies can be several meV off.", "The polarisation is averaged over about 0.1 eV, and is negative since it favours the minority spin.", "The magnetic order is undecided, since the lowest states are too close to rank with confidence. One of them has opposed spins and no net moment, and the values are for another. DFT often gives a metal weak moments that the real one lacks, so this one's may not be real.", "This is the lowest state found from nine collinear starts. The list's distances and energies, per magnetic atom, are from rougher runs with fewer k-points, on the structure relaxed from parallel spins. With the full k-points, and relaxed only where that promised a gain, the best other state lies 0.6 meV per magnetic atom higher. The atoms that count as magnetic here are 5/9 of the Ni."]}}